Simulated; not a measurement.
{"formula": "Hf2TiNi3PdAs4", "space_group": "Pm", "property": "plasma frequency and Fermi velocity", "method": {"name": "r²SCAN", "program": "The DFT code and BoltzTraP2 26.3.1", "known_error": "In our tests on 28 metals, its plasma frequencies missed the measured ones by 13% in the median and were mostly too high, most of all in the magnets Fe and FeSn, at 1.7 and 2.6 times the measured."}, "notes": ["BoltzTraP2 interpolated the bands from 2352 irreducible k-points. The sums over the Fermi surface are at 300 K, without spin–orbit coupling. The plasma frequency is Drude's, unscreened. All electrons are taken to have one mean free path λ, which isn't calculated. Correlations that make electrons heavier are left out."], "caution": "Some of these results are doubtful; see the notes after them.", "structure": {"cell": {"a": 6.348, "b": 3.786, "c": 7.234, "beta": 90.7}, "sites": [["Hf", "1a", 0, 0, 0], ["Hf", "1b", 0.0702, 0.5, 0.6185], ["Ti", "1a", 0.5072, 0, 0.1349], ["Ni", "1a", 0.3862, 0, 0.7504], ["Ni", "1a", 0.9173, 0, 0.3655], ["Ni", "1b", 0.1642, 0.5, 0.252], ["Pd", "1b", 0.6832, 0.5, 0.8716], ["As", "1a", 0.3049, 0, 0.4287], ["As", "1a", 0.7674, 0, 0.6622], ["As", "1b", 0.2951, 0.5, 0.9432], ["As", "1b", 0.7762, 0.5, 0.2188]], "relaxed_in": "r²SCAN", "starting_structure": "a calculated one from the Open Quantum Materials Database"}, "values": {"plasma_frequency_eV": 0.86, "rms_fermi_velocity_1e5_m_per_s": 1.96, "resistivity_times_mean_free_path_1e-16_ohm_m2": 138, "lowest_plasma_frequency_eV": 0.55, "highest_plasma_frequency_eV": 1.11, "resistivity_times_mean_free_path_along_best_axis_1e-16_ohm_m2": 80.7, "resistivity_times_mean_free_path_along_worst_axis_1e-16_ohm_m2": 294}, "ground_state": {"method": "r²SCAN", "program": "dft", "energy_above_hull_meV_per_atom": 16, "magnetic_order": "none"}, "notes_on_the_results": {"notes": ["The plasma frequency is 1.11 eV along b, 0.82 at 16° from [10−1] and 0.55 at 23° from [101], with a root mean square of 0.86. On their own k-mesh, these sums have 0.12 states per eV and atom at the Fermi level.", "The resistivity times λ is 80.7 × 10⁻¹⁶ Ω m² along b, 169 at 20° from [10−1] and 294 at 21° from the normal to the bc plane, with a harmonic mean of 138.", "In this method it has few carriers, whose number rests on a slight overlap of the bands, so these figures are only rough."]}, "run_times": {"this_property": ["r²SCAN single point with band energies, 8 runs (11 atoms, 252 k-points): from 20 s (bands at 124 k-points) to 65 s (bands at 819 k-points) on 16 vCPUs (AMD EPYC), summing to 5.8 min.", "BoltzTraP2, band interpolation and Boltzmann transport, 4 runs (11 atoms, 4 bands): from 3 s (124 irreducible k-points) to 26 s (2,352 irreducible k-points) on 4 vCPUs (AMD EPYC), summing to 36 s.", "Together these used 96 vCPU-minutes."]}}